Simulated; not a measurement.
{"property": "core-level binding energies and their shifts (XPS)", "surface": "Si(100)-(2×1), with one F on each dimer atom", "species": "HfCl4 (hafnium tetrachloride), after a reaction on the surface. It is split into Cl3FHf (with F from the slab, bonded to the surface's F) and Cl (bonded to the surface's Si). Within the adsorbate 1 Hf–Cl bond opened. Within the slab 1 Si–F bond opened.", "structure_from": "r²SCAN+rVV10 in our DFT code relaxed it, after a search with a learned potential. That search was for the whole adsorbate and met this product on the way, so other products may lie lower, and the barrier to it wasn't calculated. In that functional it lies at -0.85 eV from the clean slab and the free adsorbate.", "series": ["Core levels of the products of the adsorption of compounds of Hf on Si(100)-(2×1), with one F on each dimer atom, changing the ligands", "Core levels of the products of the adsorption of the compounds MCl4 on Si(100)-(2×1), with one F on each dimer atom, changing the central atom M", "Core levels of the products of the adsorption of HfCl4 on Si(100), changing how the surface is ended"], "slab": "The slab was cut from the bulk crystal, with 7 atomic layers and an H-capped back. The lowest 2 layers and their H are held. Here its cell has 56 Si, 16 H, 8 F, Hf and 4 Cl in all, on 1.18 nm², which makes 0.85 of the added species per nm².", "definition": "A binding energy is the energy that takes one electron out of that atom's core shell, with the other electrons relaxed and the nuclei held, as in the main line of an X-ray photoelectron spectrum (XPS). It counts from the clean face's vacuum level, with the substrate's own lines held where they are on the clean face, as spectra are aligned in practice. A measured spectrum counts from the sample's Fermi level, and so lies several eV lower, so it's the distances between the lines here, the substrate's included, that compare with one. A shift is this line less the other, so that a positive one is a higher binding energy. Its initial-state part is the change in the depth of the shell's Kohn–Sham level without a hole, and its final-state part is the rest, which is negative where the hole is better screened. Satellites, multiplets and vibrations are left out.", "method": "Plane-wave PAW DFT in VASP 6.6.1, in r²SCAN, HSE06 and PBEsol, all on that one structure, with a cutoff of 450 eV, real-space projectors, Gaussian smearing of 0.05 eV, a shifted 2×2 mesh, and the Coulomb kernel cut off across the vacuum. The PAW files are Si_GW, H, F, Hf_sv_GW and Cl_GW. Each energy is the difference of two self-consistent total energies, with and without the hole (ΔSCF). The hole is spherical and has no spin, and the rest of the core is frozen. The runs have no spin. The electron leaves the slab. Our own classical correction turns the thin slab, with a hole in every cell, into a thick solid with one hole. It treats the hole as a charge in a layered dielectric (after Komsa and Pasquarello, Phys. Rev. Lett. 110, 095505, 2013), whose permittivity is the slab's own answer to a field in r²SCAN. With a hole the bands' fillings are held, with few or no empty bands, so VASP's warnings of too few bands and of their order are expected. The energy is minimised until a step gains under 3 meV, or for at most 16 steps (twice, if those still gain over 30), in PBEsol from the ground state's orbitals, and then in each other functional from the last one's. That aims at the state which grows out of the ground state, though where the hole pulls an empty level down, electrons can drift into it. HSE06 took one point of that mesh, plus r²SCAN's change from there to the whole mesh. Charges are Bader's, from critic2, and count the hole's own. They're only a rough guide to a shift, since a hole makes its atom's basin swell, and the border between two atoms of one element moves easily. So a species' gain of Bader electrons overstates what the hole draws from the slab, most of all where its atom is bonded to the surface. A bond here is a distance within about 0.4 Å of the sum of two covalent radii.", "scale": "The calculation gives only differences, so each functional is made to match one measured line of each element, which no shift depends on: Hf 4f7/2 at 14.2 eV from the Fermi level in hafnium (as given by the X-Ray Data Booklet), with HSE06 made to match r²SCAN on HfCl4 gas instead; Cl 2p3/2 at 207.39 eV in HCl gas (as given by Beach, 1985); Si 2p3/2 at 107.1 eV in SiH4 gas (our estimate from the 107.3 eV that Ozaki et al., 2016 give for Si 2p, which we take for the doublet's centre); F 1s at 694.31 eV in HF gas (as given by Beach, 1985). ", "known_errors": "Our lab check was on bare and ended faces of Si, Ge, diamond and SiC, small organic molecules on Si and Ge, and bare III–V faces. r²SCAN missed 31 measured shifts between two lines of one element in one sample by 0.12 eV on average, or 25% of their mean size (HSE06 by 0.12 eV and PBEsol by 0.14 eV), and by 0.6 at most, and had the right sign in 24 of the 25 of 0.2 eV or more. It missed 6 distances between lines of unlike elements by 0.17 eV on average, or 0.06% (HSE06 by 0.16 eV and PBEsol by 0.24 eV), and by 0.3 at most. In a change of those from one species or surface to another it missed by 0.23 eV, or 25% of the changes' mean size. That met our own marks. It had no case like this one, with such a species on this sort of substrate, so these values' errors may be larger. A transition metal's own line in a compound is less sure: r²SCAN missed 6 measured shifts of Ti, Cr, Fe and Co between gases by 0.45 eV on average, or 18% (HSE06 by 0.30 eV). The scale of Hf is set in a metallic crystal, and carries over to other materials less well. On such scales r²SCAN's binding energies of gases were off from measurements by -0.1 to +0.1 eV for Sn, -1.2 to -0.3 eV for Ti, -1.1 to -0.3 eV for Cr, +0.3 to +0.4 eV for Fe and +0.2 to +0.9 eV for Co (at most 0.3%), and no other element was tested. A distance between such a line and another element's has that error too, and shifts between like compounds should be surer. On the molecules by which we chose the PAW files, r²SCAN's shifts differed on average from those of all-electron PySCF, whose whole core relaxes, by 0.04 eV for Hf (2%; 3 molecules; 0.25 eV in the final-state part alone), 0.09 eV for Cl (3%; 7 molecules; 0.03 eV in the final-state part alone), 0.18 eV for Si (7%; 6 molecules; 0.11 eV in the final-state part alone) and 0.03 eV for F (3%; 8 molecules; 0.01 eV in the final-state part alone). In tests on a few insulators and semiconductors, a line moved by 0.03 eV on average and 0.16 at most with the holes twice as far apart, at the same coverage (21 holes, in PBEsol); by 0.03 eV on average and 0.10 at most with a thicker slab (9 holes, in PBEsol); by 0.01 eV on average and 0.08 at most with a finer k-mesh (15 holes, in PBEsol); by 0.03 eV on average and 0.13 at most with a cutoff of 600 eV and exact projectors (9 holes, in r²SCAN). No shift of a surface species from a free molecule was checked against measurements, and such a one also has the error of the face's vacuum level. The lines are for this coverage, and include the field of the species in the other cells. In three PBEsol tests outside metals, a quarter of the coverage moved a line by 0.14 to 0.37 eV, or 14 to 27% of the species' change to the vacuum level. A line also depends on its structure: bonds 0.02 Å shorter moved one molecule's Hf 4f by 0.22 eV.", "substrate": {"about": "Its own lines are of a hole on one atom near the clean slab's middle, which is only 6 Å under its outermost atoms, moved by their initial-state shifts to the mean of that element's atoms there.", "binding_energy_eV": {"Si 2p3/2": {"r²SCAN": 105.54, "HSE06": 105.72, "PBEsol": 105.63}}, "standard_deviation_of_those_atoms'_levels_in_r²SCAN_eV": {"Si": 0.11}, "electronic_permittivity_in_the_slab's_middle_in_r²SCAN": 10.6, "change_of_the_vacuum_level_from_the_clean_face's_in_r²SCAN_eV": 0.15}, "lines": [{"line": "Hf 4f7/2", "atom": "Hf1", "which_is": "Hf in Cl3Hf, bonded to 3 Cl, and to 3 F of the surface", "atoms_like_it_with_itself": 1, "bond_lengths_ang": {"Cl": [2.3, 2.31, 2.36], "surface F": [1.92, 2.51, 2.6]}, "height_over_the_clean_face's_outermost_heavy_atom_ang": 1.4, "binding_energy_eV": {"r²SCAN": 23.41, "HSE06": 23.45, "PBEsol": 22.97}, "shifts": [{"from": "free HfCl4's Hf bonded to 4 Cl", "eV": {"r²SCAN": -0.86, "HSE06": -0.82, "PBEsol": -0.91}, "initial-state_part_in_r²SCAN_eV": 0.18, "final-state_part_in_r²SCAN_eV": -1.04}], "in_r²SCAN": {"bader_charge_without_and_with_the_hole_e": [2.46, 2.52], "species'_gain_of_bader_electrons_with_the_hole": 0.25, "correction_for_the_hole's_images_already_included_eV": 3.18}}, {"line": "Cl 2p3/2", "atom": "Cl2", "which_is": "Cl, bonded to Si of the surface", "atoms_like_it_with_itself": 1, "bond_lengths_ang": {"surface Si": [2.05]}, "height_over_the_clean_face's_outermost_heavy_atom_ang": 0.5, "binding_energy_eV": {"r²SCAN": 205.05, "HSE06": 205.07, "PBEsol": 204.98}, "shifts": [{"from": "free HfCl4's Cl bonded to Hf", "eV": {"r²SCAN": -1.08, "HSE06": -1.08, "PBEsol": -1.16}, "initial-state_part_in_r²SCAN_eV": 0.69, "final-state_part_in_r²SCAN_eV": -1.77}], "in_r²SCAN": {"bader_charge_without_and_with_the_hole_e": [-0.72, -0.01], "species'_gain_of_bader_electrons_with_the_hole": 0.24, "correction_for_the_hole's_images_already_included_eV": 2.72}}, {"line": "Cl 2p3/2", "atom": "Cl3", "which_is": "Cl in Cl3Hf, bonded to Hf", "atoms_like_it_with_itself": 3, "bond_lengths_ang": {"Hf": [2.31]}, "height_over_the_clean_face's_outermost_heavy_atom_ang": 2.7, "binding_energy_eV": {"r²SCAN": 204.83, "HSE06": 204.87, "PBEsol": 204.84}, "shifts": [{"from": "free HfCl4's Cl bonded to Hf", "eV": {"r²SCAN": -1.3, "HSE06": -1.28, "PBEsol": -1.3}, "initial-state_part_in_r²SCAN_eV": -0.21, "final-state_part_in_r²SCAN_eV": -1.09}], "in_r²SCAN": {"bader_charge_without_and_with_the_hole_e": [-0.57, 0.13], "species'_gain_of_bader_electrons_with_the_hole": 0.17, "range_of_the_like_atoms'_initial-state_shifts_from_this_one_eV": [-0.01, 0.14], "correction_for_the_hole's_images_already_included_eV": 3.29}}, {"line": "Si 2p3/2", "atom": "Si4", "which_is": "surface Si bonded to 3 Si, and to Cl of the species", "atoms_like_it_with_itself": 1, "bond_lengths_ang": {"Si": [2.35, 2.36, 2.41], "species Cl": [2.05]}, "height_over_the_clean_face's_outermost_heavy_atom_ang": -1.5, "binding_energy_eV": {"r²SCAN": 106.36, "HSE06": 106.53, "PBEsol": 106.36}, "shifts": [{"from": "the substrate's own line", "eV": {"r²SCAN": 0.81, "HSE06": 0.81, "PBEsol": 0.72}, "initial-state_part_in_r²SCAN_eV": 0.55, "final-state_part_in_r²SCAN_eV": 0.26}], "in_r²SCAN": {"bader_charge_without_and_with_the_hole_e": [0.72, -0.5], "correction_for_the_hole's_images_already_included_eV": 2.51}}, {"line": "F 1s", "atom": "F5", "which_is": "surface F bonded to Si, and to Hf of the species", "atoms_like_it_with_itself": 2, "bond_lengths_ang": {"Si": [1.63], "species Hf": [2.6]}, "height_over_the_clean_face's_outermost_heavy_atom_ang": 0.0, "binding_energy_eV": {"r²SCAN": 692.12, "HSE06": 692.09, "PBEsol": 691.98}, "in_r²SCAN": {"bader_charge_without_and_with_the_hole_e": [-0.87, -0.09], "range_of_the_like_atoms'_initial-state_shifts_from_this_one_eV": [0.0, 0.11], "correction_for_the_hole's_images_already_included_eV": 2.73}}, {"line": "F 1s", "atom": "F6", "which_is": "surface F bonded to Hf of the species", "atoms_like_it_with_itself": 1, "bond_lengths_ang": {"species Hf": [1.92]}, "height_over_the_clean_face's_outermost_heavy_atom_ang": -0.2, "binding_energy_eV": {"r²SCAN": 690.76, "HSE06": 690.72, "PBEsol": 690.68}, "in_r²SCAN": {"bader_charge_without_and_with_the_hole_e": [-0.71, 0.01], "correction_for_the_hole's_images_already_included_eV": 2.89}}], "agreement_of_the_functionals": {"shifts_whose_sign_they_agree_on": 4, "shifts_whose_sign_they_disagree_on": 0, "their_mean_span": "0.07 eV, or 7% of the shifts' mean size"}, "clean_face's_top_atoms'_binding_energies_in_r²SCAN_eV": ["F bonded to Si, 0.0 Å deep: 691.65", "Si bonded to F and 3 Si, 1.5 Å deep: 106.64", "Si bonded to 4 Si, 2.7 Å deep: 105.44"], "structure": {"about": "In Å, with z along the outward normal. The atoms with lines are numbered, and the rest of the species and the slab's nearest atoms follow.", "cell_ang": [[10.872, 0.0, 0.0], [0.0, 10.872, 0.0], [0.0, 0.0, 24.0]], "atoms": ["Hf1 0.00 0.00 0.00", "Cl2 -3.89 0.84 -0.92", "Cl3 -1.71 -0.77 1.34", "Si4 -4.20 1.33 -2.89", "F5 -0.94 -1.96 -1.44", "F6 -0.76 0.68 -1.63", "Cl 1.65 -1.68 0.02", "Cl 0.72 1.81 1.23", "Si -0.45 -2.41 -2.93", "Si -5.09 -0.46 -4.13", "Si -2.37 2.23 -4.06", "Si -5.90 3.05 -2.92", "F 1.86 0.86 -1.46", "F -1.06 3.70 -1.37", "Si 0.47 -0.59 -4.11", "F 4.48 -1.78 -1.42", "F 1.64 -4.59 -1.40", "Si -2.27 -3.31 -4.12", "F -6.31 3.42 -1.42", "Si 2.29 0.33 -2.95", "Si 1.26 -4.12 -2.88", "Si -3.66 3.53 -5.56", "Si -6.39 0.82 -5.61"]}, "run_times": ["the ground state of a slab in VASP, in PBEsol and then r²SCAN, with its answer to a field (85 atoms): 537 s on 16 vCPUs (AMD EPYC).", "the ground state of a slab in VASP, in PBEsol and then r²SCAN and then HSE06 (85 atoms): 971 s on 16 vCPUs (AMD EPYC).", "a core hole of a slab in VASP, in PBEsol and then r²SCAN, 6 runs (85 atoms): 260 to 402 s each on 16 vCPUs (AMD EPYC, Intel Xeon).", "a core hole of a slab in VASP, in PBEsol and then r²SCAN and then HSE06, 6 runs (85 atoms): 396 to 740 s each on 16 vCPUs (AMD EPYC)."]}